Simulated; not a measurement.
{"formula": "C30H26N4S4", "space_group": "P-1", "property": "Bader charges", "method": {"name": "r²SCAN+rVV10, with Bader's analysis of the density", "program": "our DFT code", "known_error": "In our tests on over 100 crystals, our DFT code's and VASP's mean charges of an element differed by 0.01 e in the median, and by about 0.3 e at most, in perchlorates, where our DFT code's match a calculation with all the electrons."}, "notes": ["Sites are numbered by element in the order of the structure's list, and are given only where an element's atoms differ by 0.05 e or more.", "A Bader charge is not an oxidation state: in a salt it's usually smaller, and in an alloy it also counts how the atoms share the space.", "Our own script averages the atoms' charges, and gives any maximum of the density on a bond between two like atoms of a non-metal or metalloid to those atoms.", "The remaining notes are on the crystal's structure and ground state.", "In a crystal of molecules, the gap in r²SCAN+rVV10 was typically 35 to 45% narrower than by G₀W₀ in our tests."], "caution": "The crystal's structure or ground state is in some doubt; see the notes after the results.", "values": {"mean_charges_e": {"C": 0.1, "H": 0.07, "N": -1.3, "S": 0.06}, "charges_of_unlike_sites_e": {"C1": -0.03, "C2": 0.55, "C3": 0.44, "C4": -0.03, "C5": 0.53, "C6": -0.12, "C7": -0.03, "C8": -0.04, "C9": -0.02, "C10": -0.01, "C11": 0.46, "C12": -0.03, "C13": -0.1, "C14": -0.05, "C15": 0.0, "H1": 0.07, "H2": 0.05, "H3": 0.06, "H4": 0.06, "H5": 0.06, "H6": 0.11, "H7": 0.08, "H8": 0.06, "H9": 0.08, "H10": 0.08, "H11": 0.05, "H12": 0.11, "H13": 0.08}, "mean_basin_volumes_Å3": {"C": 10.3, "H": 6.0, "N": 14.8, "S": 25.5}}, "structure": {"cell": {"a": 7.938, "b": 8.6, "c": 11.029, "alpha": 75.33, "beta": 67.75, "gamma": 64.78}, "sites": [["C", "2i", 0.0318, 0.494, 0.1622], ["C", "2i", 0.1245, 0.5939, 0.0639], ["C", "2i", 0.156, 0.1371, 0.6201], ["C", "2i", 0.1144, 0.3157, 0.1581], ["C", "2i", 0.1122, 0.9703, 0.8186], ["C", "2i", 0.1412, 0.7902, 0.4878], ["C", "2i", 0.283, 0.2464, 0.0576], ["C", "2i", 0.2913, 0.9481, 0.8263], ["C", "2i", 0.3373, 0.1265, 0.6196], ["C", "2i", 0.3228, 0.6357, 0.4937], ["C", "2i", 0.3659, 0.3593, 0.9637], ["C", "2i", 0.4059, 0.0285, 0.7236], ["C", "2i", 0.3689, 0.5579, 0.2733], ["C", "2i", 0.3906, 0.6028, 0.6008], ["C", "2i", 0.4341, 0.5303, 0.3907], ["H", "2i", 0.1015, 0.4459, 0.7615], ["H", "2i", 0.0652, 0.7333, 0.0641], ["H", "2i", 0.016, 0.9123, 0.8963], ["H", "2i", 0.0478, 0.2306, 0.2314], ["H", "2i", 0.103, 0.8734, 0.5614], ["H", "2i", 0.1603, 0.8653, 0.3908], ["H", "2i", 0.212, 0.5873, 0.3016], ["H", "2i", 0.3057, 0.6848, 0.6804], ["H", "2i", 0.4218, 0.1917, 0.5387], ["H", "2i", 0.3395, 0.8683, 0.909], ["H", "2i", 0.3493, 0.1082, 0.0508], ["H", "2i", 0.4475, 0.4452, 0.2183], ["H", "2i", 0.5476, 0.0145, 0.7245], ["N", "2i", 0.0459, 0.0607, 0.7172], ["N", "2i", 0.2886, 0.5297, 0.966], ["S", "2i", 0.0758, 0.2577, 0.4834], ["S", "2i", 0.4105, 0.7395, 0.1551]], "relaxed_in": "r²SCAN+rVV10", "starting_structure": "a measured one from the Crystallography Open Database"}, "ground_state": {"method": "r²SCAN+rVV10", "program": "our DFT code", "energy_above_hull_meV_per_atom": 204, "magnetic_order": "none"}, "notes_on_the_results": {"notes": ["The remaining notes are on the crystal's structure and ground state.", "Its volume ends 8% smaller and its cell's a ends 6% shorter than in the measured structure from which it began. The calculation leaves out thermal and zero-point expansion."]}, "run_times": {"this_property": ["Our DFT code, r²SCAN+rVV10 single point with Bader charges (64 atoms, 75 k-points): 42 s on 16 vCPUs (Intel Xeon)."]}}